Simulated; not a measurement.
{"formula": "Ba2BiTaO6", "space_group": "R-3", "property": "electric field gradients and quadrupole couplings", "method": {"name": "r²SCAN", "program": "dft", "known_error": "In our tests on 74 crystals, 83 quadrupole couplings of various elements lay typically 10% from the measured ones, and within 25% four times in five, though small ones can be far off."}, "notes": ["The gradients are for atoms at rest. Vzz is the tensor's principal value of largest size. A coupling is the size of eQVzz/h, for the isotope's tabulated quadrupole moment Q (Stone, IAEA, INDC(NDS)-0833, 2021, and for Bi arXiv:2503.19488). The gradients are calculated with harder PAW data than usual, which can change the gradients at elements other than Bi by about a tenth.", "Spin–orbit coupling is left out, which can move the gradients at and beside Bi and Ta. In our tests it moved some heavy elements' by next to nothing, and Bi's in Bi₂Se₃ by over half.", "The remaining notes are on the crystal's structure and ground state.", "With spin–orbit coupling a gap in r²SCAN is usually too narrow, so it needn't be nearer the real one than the gap without."], "structure": {"cell": {"a": 6.094, "c": 14.717}, "sites": [["Ba", "6c", 0, 0, 0.2511], ["Bi", "3a", 0, 0, 0], ["Ta", "3b", 0, 0, 0.5], ["O", "18f", 0.03, 0.4618, 0.2445]], "relaxed_in": "r²SCAN", "starting_structure": "a calculated one from the Materials Project"}, "values": {"sites": {"Ba": {"Vzz_1e21_V_per_m2": 4.65, "asymmetry": 0.0, "isotope": "137Ba", "quadrupole_coupling_size_MHz": 26.5, "highest_NQR_line_MHz": 13.3}, "Bi": {"Vzz_1e21_V_per_m2": 0.56, "asymmetry": 0.0, "Vzz_axis": "along c", "isotope": "209Bi", "quadrupole_coupling_size_MHz": 5.67, "highest_NQR_line_MHz": 0.944}, "Ta": {"Vzz_1e21_V_per_m2": 1.46, "asymmetry": 0.0, "isotope": "181Ta", "quadrupole_coupling_size_MHz": 112, "highest_NQR_line_MHz": 24.0}, "O": {"Vzz_1e21_V_per_m2": 2.4, "asymmetry": 0.33, "isotope": "17O", "quadrupole_coupling_size_MHz": 1.48, "highest_NQR_line_MHz": 0.436}}}, "ground_state": {"method": "r²SCAN", "program": "dft", "energy_above_hull_meV_per_atom": 10, "magnetic_order": "none"}, "notes_on_the_results": {"notes": ["By Löwdin's projections, Bi's p orbital along the axis of Vzz holds 0.53 electrons, and the two across it 0.52 each on average. These counts move charge from anions to cations, so they compare only between sites with like neighbours, and to about 0.03 electron. In our tests an imbalance of under 0.2 electron followed the gradient poorly.", "The remaining notes are on the crystal's structure and ground state.", "Without spin–orbit coupling, a wide gap in r²SCAN of an oxide of Bi is typically within about 10% of the measured edge of absorption."]}, "run_times": {"this_property": ["r²SCAN single point with electric field gradients (10 atoms, 6×6×6 k-mesh, 800 eV cutoff): 16 s on 4 vCPUs (AMD EPYC).", "r²SCAN single point (10 atoms, 6×6×6 k-mesh): 9 s on 4 vCPUs (AMD EPYC).", "Together these used 1.7 vCPU-minutes."]}}